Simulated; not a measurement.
{"formula": "NaCl", "space_group": "Fm-3m", "property": "relaxed structure and ground state", "method": {"name": "revPBE+D3", "program": "dft", "in_general": "The crystal is relaxed with density functional theory in a plane-wave PAW code, using revPBE+D3, with spin. That is revPBE, a GGA functional, with the D3(BJ) correction for dispersion forces. DFT starts from a learned potential's guess (PET-MAD or PET-OMat) where that lies near the starting structure, and from the starting structure too where the guess goes far. A few collinear magnetic orders are tried wherever a moment survives, and the relaxation keeps the starting symmetry unless such an order lowers it. All this is at 0 K, for perfectly ordered crystals, without zero-point energy, spin–orbit coupling or a Hubbard U."}, "structure": {"cell": {"a": 5.585}, "sites": [["Na", "4a", 0, 0, 0], ["Cl", "4b", 0.5, 0.5, 0.5]], "relaxed_in": "revPBE+D3", "starting_structure": "a measured one from the Crystallography Open Database", "before_relaxation": {"space_group": "Fm-3m", "cell": {"a": 5.639}, "sites": [["Na", "4a", 0, 0, 0], ["Cl", "4b", 0.5, 0.5, 0.5]]}}, "values": {"volume_Å3_per_atom": 21.78, "density_g_per_cm3": 2.23, "formation_energy_eV_per_atom": -2.018, "band_gap_eV": 5.5, "least_direct_gap_eV": 5.5, "magnetic_order": "none"}, "measured": ["Measured at 295 K: a = 5.639 Å (Jürgens et al., Inorganic Chemistry, 2000; COD 4300180). The relaxed volume is 2.9% smaller."], "notes_on_the_results": {"notes": ["Relaxed NaCl: space group Fm-3m, 2 atoms in the primitive cell, 21.78 Å³ per atom, 2.23 g/cm³", "Neighbours: Na has 6 Cl at 2.79 Å [NaCl₆ octahedron]. Cl has 6 Na at 2.79 Å. The shortest Na–Na distance is 3.95 Å.", "Formation energy: −2.018 eV per atom, from bcc Na (space group Im-3m) and Cl₂ molecules.", "Magnetism: no moments survive from a start with parallel spins.", "Band gap (revPBE+D3): 5.50 eV, direct, at Γ."]}, "run_times": {"this_calculation": ["revPBE+D3 single point, 2 runs (2 atoms): 1 s (6×6×6 k-mesh, spin-polarised) and 1 s (1,024 k-points) on 4 vCPUs (Intel Xeon).", "revPBE+D3 relaxation (2 atoms, 6×6×6 k-mesh, 4 steps): 3 s on 4 vCPUs (Intel Xeon).", "revPBE+D3 single point with band energies, 2 runs (2 atoms, 6×6×6 k-mesh): 1 s (bands at 68 k-points) and 1 s (bands at 2 k-points) on 4 vCPUs (Intel Xeon).", "s-dftd3, D3 dispersion energies at several volumes (2 atoms): 1 s on 4 vCPUs (AMD EPYC).", "Together these used 32 vCPU-seconds."]}}